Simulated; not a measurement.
{"film": "Ru", "face": "Ru(10-11)", "precursor": "Ru(acac)2(CO)2", "co_reactants": ["B2H6"], "abbreviations": {"Hacac": "acetylacetone (enol), C5H8O2", "acac": "acetylacetonate, C5H7O2"}, "about": "A calculated cycle of thermal atomic layer deposition (ALD), in growth on one face of the film itself, so it says nothing of nucleation on another material. Its values are calculated, and use a measurement only where they say so. The precursor and the process may never have been tried, and volatility wasn't calculated. * marks an adsorbed species, (g) a gas and (s) a solid. Formulas show which atoms are joined, and no multiple bonds.", "caveat": "In rev-vdW-DF2's tests of this slab with Cl, CO and an adatom, a finer k-mesh than the energies' moved an energy of adsorption by up to 0.02 eV (1.0%), a wider cell (where the site was the same) by 0.008 eV (0.4%), and more held layers by 0.09 eV (4.8%), where the percentages are of those energies' mean size.", "series": ["Thermal ALD on Ru(10-11) with B2H6, in which the metal's precursor changes", "Thermal ALD on Ru(10-11) from Ru(acac)2(CO)2, in which the co-reactant changes", "Thermal ALD from Ru(acac)2(CO)2 and B2H6, in which the film or its face changes"], "conditions": "Ru(acac)2(CO)2 at 10 Pa for 2 s, then B2H6 at 100 Pa for 10 s, each followed by 5 s in vacuum. Single BH3 units are in equilibrium with larger molecules, which are taken to land as such units with no barrier.", "method": {"slab": "The slab was cut from the crystal at rev-vdW-DF2's lattice (a = 2.711, c = 4.276 Å), and is 6.5 Å thick, with its lowest 50% of atoms held. In rev-vdW-DF2 its surface energy is 10% above that of the lowest face that was tried, (0001).", "dft": "Plane-wave PAW DFT in our DFT code. Each adsorbed fragment and each step was calculated alone on a slab about 11 to 14 Å wide. Learned potentials proposed poses and paths, and rev-vdW-DF2 gave the structures and the adsorbates' harmonic vibrations. r²SCAN+rVV10, optB88-vdW and RPBE are single points on those. optB88-vdW is close kin to rev-vdW-DF2, so their agreement shows little. RPBE has no dispersion, and can leave a molecule unbound on those structures, which acts as a false barrier to its landing, so its kinetics means little for bulky precursors.", "network": "The steps were listed by rule: the loss of each ligand, the scissions of small fragments, chosen transfers of H and of ligands, and the ways to volatile products. A step outside that list may be faster. A metal complex or silane that any of our cycles doses is taken only in the pose in which it lands, even where a step makes it on the face. Some have a form that is lower by 0.2 to about 2 eV, so such a step can be far too slow. A larger ligand breaks down only by the one or two routes that a rough search with the learned potential PET-MAD found easiest, and takes H in one order. That choice matters: for one Ru precursor, adding other cycles' carbon fragments cut the growth 7 to 600 times, and the precursor's own deposition thousands of times.", "rates": "Harmonic transition-state theory, on the adsorbates' own modes less a saddle's lowest, with those under 50 cm⁻¹ raised to that, and ideal gases with their full entropy. There's no tunnelling, and equivalent paths count once. Diffusion and a molecule's landing in its adsorbed state are assumed to have no barrier. An atom joins or leaves a solid, with no barrier, as a bare adatom. On a flat face a lone one usually lies well above the solid, so the last ligand may leave more easily at a real step or island. A metal atom can also do so with one of the face's O, as at a kink, and in a further run with one halogen. Either can give etching, which may or may not be real. Where DFT's layers of a compound film's own elements, or of Al or Zn, gather into islands, atoms also pass straight between those and the solids, which can speed etching as well as growth, though a step's values are a lone adatom's. Other atoms first have to leave theirs.", "simulation": "Our own mean-field rate equations, with 15 sites a nm² and nothing fitted to measurements, ran from the clean face for up to 100 cycles. Residues can go on building up for thousands, so even a growth that isn't marked as still changing may later fall, or stop. By-products never return, one with a metal, Si or B but no C or H leaves no faster than its vapour pressure in that functional allows (where it isn't also a reactant, and the calculated solids and 100 Pa of O2 can make it up; RPBE's is often many powers of ten above the others', and can give false etching), and the face keeps its structure. In a cycle, residues stay on top and block the face, and a solid that their chemical potentials favour is only noted. The precursor was also run by itself, on the steps that all its cycles on this face share, and once more with its metal's carbides, nitrides, oxides and phosphides free to grow and one atomic layer of the film within reach. Any carbon of its own can also become graphite, with no barrier, in a third such run, and in no other. In those three its own O, and its N except on a nitride, are crowded as its other fragments are. No other solid has a surface of its own, so the model can miss the growth of an oxide that ends a real window. The cycles ended sooner only where they repeated exactly, or were very slow to integrate. Any others are marked as still changing if their deposit varied by over 5% plus 0.005 atoms a nm² in the last 30, unless they swing. A swing's mean can depend on the time steps. Si or B that nothing takes up stays adsorbed, so its dose limits itself by assumption. Bare foreign adatoms that are under 1e-20 a site name no solid, unless the face also holds islands of them, or bare carbon chains.", "crowding": "A fragment's binding weakens as in DFT's layers of it, or of one with the same two or more atoms other than H, and steeply beyond the densest, which a small cell can make too sharp for a large ligand. Any other, and NH3, is raised by the layer's spreading pressure times its van der Waals footprint, and if it's volatile by at most its binding. Any attraction in DFT's layers is left out, unless single atoms gather into islands. A gas with a calculated vapour pressure counts as volatile above 1e-4 Pa, a sharp switch that can itself start or stop the growth. Only this cycle's own layers lend their curves, so another cycle on this face may crowd the same fragment differently. A molecule that may lie on top of the layer takes almost no room, so one that evaporates slowly can pile up past a layer. A metal complex's saddle is raised as its reactants are, and any other by the mean of its two sides. There are no hydrogen bonds between unlike species, so NH3 and H2O are hindered too much. In 5678 of our rev-vdW-DF2 calculations of a fragment or a saddle in a layer of another, made after this rule was chosen, the mean rise was 0.52 eV, and 0.80 eV by this rule, whose mean error was 0.50 eV (77% of the rises' mean size). 40% of those layers were of O, CO, Cl or F, and 75% on pure metals. A full layer can jam, since a step's products need their whole size in it, which can give a false lack of growth. Growth can be very sensitive to those sizes: making one residue 7% smaller cut one cycle's a hundredfold, and giving fragments that differ only in H their own sizes, in place of one, moved some onsets by over 200 K, in several functionals alike. The model also assumes that H crowds only H, that bare metal atoms crowd only each other, that a co-reactant's own O, N, halogen, Si, B, Al or Zn species crowd only each other (but for O beside a halide or oxide precursor), and that all the rest crowd each other. In DFT's layers those groups do crowd each other. The assumption stands in for a real layer's defects and for reactions on top of it, so the groups' amounts can add up to more than a real face holds. One further run has a single group. Where a layer was calculated in two cells, and its lone fragment binds more strongly in the wider one than in the narrower, that gain is left out, as is any smaller repulsion. B with one or two H or halogens and no layer of its own is assumed to be crowded as B is, since by its footprint a full layer of B could never leave."}, "checks_against_measurements": ["This model missed our pass mark against published processes (70% of each outcome right, and temperatures within 50 K, better than guessing their median and 75% in order). So did an earlier version, whose cases guided its changes. It ran at its own doses, on flat faces, and is fitted to no case, but wasn't built blind to any. Growth counted, self-limited or not, at any temperature that the paper tried, unless one foreign solid stayed favoured. The figures are rev-vdW-DF2's. Its new cases are too few for a pass. Of 6 processes that grew the metal, it grew it in 3, but all of those are just old cases with one more dose. In 6 that grew an oxide or a nitride, it grew no metal, but nothing else either. For 7 precursors, its temperatures of decomposition were a mean 219 K from the published ones (42% of the absolute temperature; +162 K with its sign), or 120 K (23%; +40 K) if their carbon can become graphite, against 85 K for guessing their median. Many of the published ones are only upper bounds, and one is disputed. On the old cases, which are no test of the changes, it grew the metal in 19 of the 24 that did (RPBE in 4, and rev-vdW-DF2 in 2 if every adsorbate crowds every other), and wrongly in 3 of the 11 that didn't. It was off by 78 K (16%; +58 K) in 18 lowest reported temperatures of growth, against 47 K for guessing, and by 267 K (50%; +255 K) in 8 of decomposition, or 126 K (24%; +37 K) with graphite, against 86 K. Temperatures outside 50 to 650 °C count as those ends, and without graphite 9 of the 15 precursors didn't decompose below 650 °C. Most of the processes that grew the metal burn the ligands of Ru, Rh or Ir, and none confirms the model's growth from a chloride, or of a silicide or an aluminide.", "The model also missed our pass mark on published processes for Co, Cu, Ni, Pt, W and four nitrides, with no silicide or aluminide among them. They were listed beforehand, but the model was then changed after runs on closely related cycles, and a few weren't calculated. In rev-vdW-DF2 it grew the metal in 13 of 15 that did (7 if every adsorbate crowds every other, and 4 in RPBE), though two of those were only a Cu precursor's own decomposition. The count stayed at 13 until more of nitrogen's steps were added, which made it 14, but that came after these results had been seen, so the gain is no test. It grew the metal in just 2 of 12 more that had been set aside as poorer tests. It grew a conducting nitride in 2 of 10 that did, and only from 450 °C. Of 28 that gave an oxide, another nitride or nothing, it wrongly grew the conductor in 11 (4 with that crowding), and nothing in 14. With O₂ or O₃ as the only co-reactant, all 12 processes of Co, Cu, Ni and W really gave oxides, but it gave the metal in 7. It was off by a mean 122 K (23% of the absolute temperature; +89 K with its sign) in 11 lowest reported temperatures of growth, most of all on the nitrides, against 79 K for guessing their median. In 11 temperatures of decomposition, many only bounds and none on Cu or Ni, it was off by 264 K (51%; +264 K), or 135 K (26%; +84 K) with graphite, against 66 K. Those figures count as 650 °C the 2 that didn't grow below that, and the 7 that didn't decompose (1 with graphite).", "Against the tabulated enthalpies of 26 whole reactions of 12 precursors (halides, carbonyls and RuO₄), for each molecule of precursor, the mean absolute error was 1.57 eV (47% of the mean size) in rev-vdW-DF2, 1.59 (47%) in r²SCAN+rVV10, 1.94 (57%) in optB88-vdW and 1.76 (52%) in RPBE. Every one was too far uphill in every method, so the methods' spread doesn't show this error. VASP repeated three of them in all but RPBE, and was a further 0.05 to 0.36 eV uphill (2% to 13% of the error). In rev-vdW-DF2, 93 differences between them of over 0.3 eV (5.1 on average) were 15% off, and 95% had the right sign. So rev-vdW-DF2 missed our pass mark (0.5 eV and 15%). For 3 that burn two precursors' ligands, the mean absolute error was 5.53 eV (8.9% of the mean size) in rev-vdW-DF2, 4.46 (7.1%) in r²SCAN+rVV10, 5.67 (9.1%) in optB88-vdW and 4.88 (7.8%) in RPBE. So rev-vdW-DF2 missed our pass mark (the same).", "Against 15 barriers of small molecules on Ru, Rh, Ir and NiAl, derived from measurements (three are those of functionals that match molecular beams, one of them RPBE), the mean absolute error was 0.41 eV (46% of the mean size) in rev-vdW-DF2, 0.50 (55%) in r²SCAN+rVV10, 0.35 (39%) in optB88-vdW and 0.16 (18%) in RPBE. On average rev-vdW-DF2 put the 7 from the gas 0.56 eV (77%) too low, the 5 splittings on the surface 0.29 eV (31%) too low and the 3 recombinations 0.28 eV (22%) too high. In rev-vdW-DF2, 29 differences between them of over 0.2 eV (0.87 on average) were 58% off, and 86% had the right sign. So rev-vdW-DF2 missed our pass mark (0.2 eV and 25%, with differences under 50% off and 85% right in sign). RPBE met it. Trends between faces are barely tested. No measured case had a halogen, a precursor or a large ligand, or was on Mo or a silicide.", "Against 9 binding energies of H, O and small molecules on Ru, Rh and Ir, derived from measurements, the mean absolute error was 0.33 eV (29% of the mean size) in rev-vdW-DF2, 0.49 (43%) in r²SCAN+rVV10, 0.33 (29%) in optB88-vdW and 0.29 (25%) in RPBE. In rev-vdW-DF2, all of them were too strong. RPBE's error is mostly that of NH₃ and two alkanes, which it binds too weakly or not at all. In rev-vdW-DF2, 7 differences between them of over 0.2 eV (0.61 on average) were 25% off, and 100% had the right sign. So rev-vdW-DF2 missed our pass mark (0.2 eV and 25%, with differences under 50% off and 85% right in sign). Trends between faces are barely tested. No measured case had a halogen, a precursor or a large ligand, or was on Mo or a compound."], "this_network": {"fragments": 75, "steps": {"with a saddle": 99, "with no saddle on their lowest proposed path": 4, "with an estimated top": 4}, "layers": 13}, "how_steps_are_given": "Each functional's list is the reaction energy and the barrier (electronic, in eV), and log10 of the rate constant per second at 200, 300 and 400 °C. All are for the bare face, and count from reactants that lie apart, so crowding changes them. A rate is the constant times each reactant's coverage, and a landing's is for one site at its dose's pressure. The bonds and the prefactor are rev-vdW-DF2's, and the prefactor goes with the electronic barrier at 300 °C. The lists of fastest steps rank only scissions, chosen transfers and desorption, and not additions or most other reverse steps, which may be faster.", "cycle": {"simulation": "rev-vdW-DF2's at 400 °C", "outcome": "no growth of Ru, with solid B favoured", "route": "A closed route for one unit of film, which doesn't run at any useful rate. It's pieced together from the commonest steps in any of that simulation's cycles, with a preference for taking up a co-reactant and for ordinary by-products.", "net": {"reaction": "Ru(acac)2(CO)2(g) + 2 BH3(g) → Ru(s) + 2 BH2OC(CH3)(CHC(CH3)(O))(g) + 1/3 CHCCHCO(g) + 2/3 HCHO(g) + 1/2 O2(g)", "electronic energy, and free energy at 200, 300 and 400 °C with each gas at 1 bar, in eV": {"rev-vdW-DF2": [-0.45, -0.71, -0.79, -0.86], "r²SCAN+rVV10": [-0.3, -0.56, -0.64, -0.71], "optB88-vdW": [-0.13, -0.39, -0.47, -0.54], "RPBE": [-0.3, -0.56, -0.63, -0.71]}, "agreement": "The functionals agree on the sign at 300 °C, where they differ by up to 0.32 eV, or 51% of its mean size.", "by_other_methods": {"about": "Enthalpy at 298 K, partly from measurement. The gases and the solid's free atoms are in each method, in Gaussians, with rev-vdW-DF2's vibrations. The atoms condense by their elements' measured enthalpies of sublimation (CRC Handbook, 2000), and a compound forms from its elements in rev-vdW-DF2. It has no spin–orbit coupling, whose lowering of a heavy atom would put deposition further downhill. No rate or simulation uses it. Against the tabulated enthalpies of 12 reductions of gaseous halides and oxides by H₂, the mean absolute error was 0.46 eV (20% of the mean size) in ωB97M-V, 0.55 (23%) in ωB97M(2) and 0.35 (15%) in CCSD(T). So ωB97M-V missed our pass mark (0.5 eV and 15%). On the 26 reactions by which the slabs' methods were checked, the mean absolute error was 0.72 eV (21% of the mean size) in ωB97M-V, 0.85 (25%) in ωB97M(2) and 0.32 (9.4%) in CCSD(T). On the 3 that burn ligands, the mean absolute error was 1.68 eV (2.7% of the mean size) in ωB97M-V, 1.68 (2.7%) in ωB97M(2) and 0.32 (2.1%) in CCSD(T) (on the 1 that gave a value). No scored case had Rh or Ir.", "enthalpy_at_25_°C_eV": {"CCSD(T)": -0.03, "ωB97M-V": -0.64, "ωB97M(2)": 0.14}}}, "doses": [{"dose": "Ru(acac)2(CO)2", "sum": "Ru(acac)2(CO)2(g) + 6 CHCC* + 2 B* → Ru(s) + 2 BH2OC(CH3)(CHC(CH3)(O))(g) + 1/3 CHCCHCO(g) + 2/3 HCHO(g) + 1/2 O2(g) + 9 C2*", "steps": [{"step": "Ru(acac)2(CO)2(g) → Ru(acac)2(CO)2*", "rev-vdW-DF2": [-4.57, 0.0, 3.6, 3.6, 3.6], "r²SCAN+rVV10": [-5.49, 0.0, 3.6, 3.6, 3.6], "optB88-vdW": [-4.29, 0.0, 3.6, 3.6, 3.6], "RPBE": [-0.22, 0.0, -1.7, -2.4, -2.8]}, {"step": "Ru(acac)2(CO)2* → Ru(acac)(CO)2* + acac*", "rev-vdW-DF2": [-1.28, 0.17, 10.9, 11.3, 11.5], "r²SCAN+rVV10": [-1.23, 0.25, 10.1, 10.6, 10.9], "optB88-vdW": [-1.22, 0.15, 11.2, 11.5, 11.7], "RPBE": [-1.61, 0.06, 12.1, 12.2, 12.3], "bonds_at_the_saddle": "Ru–O 2.54 Å", "log10_prefactor": 12.8}, {"step": "Ru(acac)(CO)2* → Ru(acac)(CO)* + CO*", "note": "Its top isn't a converged saddle, but is held where a learned potential's was.", "rev-vdW-DF2": [-0.48, 0.05, 12.3, 12.4, 12.5], "r²SCAN+rVV10": [-0.54, 0.05, 12.3, 12.4, 12.4], "optB88-vdW": [-0.27, 0.06, 12.1, 12.3, 12.3], "RPBE": [-0.16, 0.03, 12.5, 12.6, 12.6], "log10_prefactor": 12.8}, {"step": "Ru(acac)(CO)* → Ru(CO)* + acac*", "rev-vdW-DF2": [-0.13, 0.87, 3.9, 5.6, 6.7], "r²SCAN+rVV10": [-0.13, 0.94, 3.2, 5.0, 6.2], "optB88-vdW": [-0.08, 0.78, 4.9, 6.3, 7.4], "RPBE": [0.0, 0.76, 5.1, 6.5, 7.5], "bonds_at_the_saddle": "Ru–O 2.82 Å", "log10_prefactor": 13.2}, {"step": "CHCC* → CHC* + C*", "times": "17/3", "rev-vdW-DF2": [-0.85, 0.91, 3.7, 5.3, 6.5], "r²SCAN+rVV10": [-0.99, 0.87, 4.2, 5.7, 6.8], "optB88-vdW": [-0.73, 1.04, 2.4, 4.3, 5.6], "RPBE": [-0.79, 0.96, 3.2, 4.9, 6.1], "bonds_at_the_saddle": "C–C 1.82 Å", "log10_prefactor": 13.4}, {"step": "Ru(CO)* → Ru* + CO*", "rev-vdW-DF2": [-0.08, 0.18, 10.7, 11.1, 11.4], "r²SCAN+rVV10": [-0.01, 0.2, 10.5, 10.9, 11.2], "optB88-vdW": [-0.09, 0.08, 11.8, 12.0, 12.1], "RPBE": [-0.09, 0.04, 12.2, 12.3, 12.4], "bonds_at_the_saddle": "Ru–C 2.91 Å", "log10_prefactor": 12.7}, {"step": "CHCC* + CO* → CCCHCO*", "times": "1/3", "rev-vdW-DF2": [0.77, 1.3, -1.7, 0.8, 2.5], "r²SCAN+rVV10": [0.79, 1.4, -2.8, -0.1, 1.8], "optB88-vdW": [0.7, 1.24, -1.0, 1.3, 3.0], "RPBE": [0.86, 1.13, 0.1, 2.3, 3.8], "bonds_at_the_saddle": "C–C 1.58 Å", "log10_prefactor": 12.2}, {"step": "CHC* → C2* + H*", "times": "17/3", "rev-vdW-DF2": [0.4, 1.44, -0.4, 2.0, 3.7], "r²SCAN+rVV10": [0.31, 1.44, -0.4, 2.0, 3.7], "optB88-vdW": [0.47, 1.51, -1.2, 1.3, 3.1], "RPBE": [0.49, 1.49, -1.0, 1.5, 3.3], "bonds_at_the_saddle": "C–H 1.46 Å", "log10_prefactor": 14.6}, {"step": "CCCHCO* + H* → CHCCHCO*", "times": "1/3", "rev-vdW-DF2": [-0.17, 0.79, 4.6, 6.1, 7.2], "r²SCAN+rVV10": [-0.13, 0.89, 3.7, 5.3, 6.5], "optB88-vdW": [-0.22, 0.77, 4.9, 6.4, 7.4], "RPBE": [-0.13, 0.79, 4.6, 6.1, 7.2], "bonds_at_the_saddle": "C–H 1.65 Å", "log10_prefactor": 13.1}, {"step": "CHCCHCO* → CHCCHCO(g)", "times": "1/3", "rev-vdW-DF2": [5.24, 5.24, -35.1, -25.4, -18.7], "r²SCAN+rVV10": [5.79, 5.79, -41.0, -30.3, -22.8], "optB88-vdW": [4.97, 4.97, -32.2, -23.1, -16.7], "RPBE": [3.59, 3.59, -17.5, -10.9, -6.3], "log10_prefactor": 20.6}, {"step": "CO* + H* → HCO*", "times": "2/3", "rev-vdW-DF2": [0.67, 1.19, -0.2, 2.1, 3.6], "r²SCAN+rVV10": [0.71, 1.19, -0.1, 2.1, 3.7], "optB88-vdW": [0.6, 1.19, -0.1, 2.1, 3.7], "RPBE": [0.81, 1.33, -1.6, 0.9, 2.6], "bonds_at_the_saddle": "C–H 1.49 Å", "log10_prefactor": 12.6}, {"step": "HCO* + H* → HCHO*", "times": "2/3", "rev-vdW-DF2": [0.51, 0.62, 6.3, 7.5, 8.3], "r²SCAN+rVV10": [0.56, 0.66, 5.8, 7.1, 8.0], "optB88-vdW": [0.47, 0.62, 6.3, 7.5, 8.3], "RPBE": [0.48, 0.61, 6.4, 7.6, 8.4], "bonds_at_the_saddle": "C–H 1.53 Å", "log10_prefactor": 12.9}, {"step": "HCHO* → HCHO(g)", "times": "2/3", "rev-vdW-DF2": [1.95, 1.95, -3.0, 0.6, 3.1], "r²SCAN+rVV10": [2.24, 2.24, -6.1, -2.0, 0.9], "optB88-vdW": [1.85, 1.85, -1.9, 1.4, 3.8], "RPBE": [1.05, 1.05, 6.6, 8.5, 9.8], "log10_prefactor": 17.7}, {"step": "CO* → C* + O*", "rev-vdW-DF2": [-0.78, 1.51, -3.3, -0.5, 1.4], "r²SCAN+rVV10": [-0.95, 1.5, -3.2, -0.5, 1.4], "optB88-vdW": [-0.69, 1.59, -4.1, -1.3, 0.8], "RPBE": [-0.52, 1.73, -5.6, -2.5, -0.3], "bonds_at_the_saddle": "C–O 1.76 Å", "log10_prefactor": 12.7}, {"step": "B* + H* → BH*", "times": "2", "rev-vdW-DF2": [0.46, 0.55, 7.5, 8.5, 9.2], "r²SCAN+rVV10": [0.6, 0.6, 6.7, 8.0, 8.8], "optB88-vdW": [0.36, 0.55, 7.4, 8.4, 9.2], "RPBE": [0.37, 0.55, 7.5, 8.5, 9.2], "bonds_at_the_saddle": "B–H 1.70 Å", "log10_prefactor": 13.3}, {"step": "BH* + H* → BH2*", "times": "2", "rev-vdW-DF2": [0.4, 0.47, 8.0, 8.9, 9.5], "r²SCAN+rVV10": [0.45, 0.53, 7.4, 8.4, 9.1], "optB88-vdW": [0.41, 0.47, 8.1, 9.0, 9.6], "RPBE": [0.42, 0.46, 8.1, 9.0, 9.6], "bonds_at_the_saddle": "B–H 1.75 Å", "log10_prefactor": 13.0}, {"step": "acac* + BH2* → BH2OC(CH3)(CHC(CH3)(O))*", "times": "2", "rev-vdW-DF2": [0.39, 1.17, -0.1, 2.3, 3.9], "r²SCAN+rVV10": [0.53, 1.32, -1.6, 1.0, 2.8], "optB88-vdW": [0.2, 1.01, 1.6, 3.7, 5.1], "RPBE": [0.24, 1.15, 0.2, 2.5, 4.1], "bonds_at_the_saddle": "B–O 2.18 Å", "log10_prefactor": 12.6}, {"step": "BH2OC(CH3)(CHC(CH3)(O))* → BH2OC(CH3)(CHC(CH3)(O))(g)", "times": "2", "rev-vdW-DF2": [2.92, 2.92, -13.1, -7.5, -3.6], "r²SCAN+rVV10": [3.45, 3.45, -18.7, -12.2, -7.6], "optB88-vdW": [2.75, 2.75, -11.3, -6.0, -2.4], "RPBE": [0.85, 0.85, 8.9, 10.7, 11.9], "log10_prefactor": 18.1}, {"step": "2 C* → C2*", "times": "10/3", "rev-vdW-DF2": [1.58, 2.15, -9.7, -5.7, -2.9], "r²SCAN+rVV10": [1.73, 2.28, -11.1, -6.9, -3.9], "optB88-vdW": [1.46, 2.12, -9.3, -5.4, -2.7], "RPBE": [1.48, 2.11, -9.3, -5.4, -2.6], "bonds_at_the_saddle": "C–C 1.90 Å", "log10_prefactor": 13.2}, {"step": "2 O* → O2*, with no saddle by assumption", "times": "1/2", "note": "Many starts of O2* fell apart as they relaxed on the learned potential PET-MAD, so the simulation lets it split and rejoin with no saddle, beside any path that has one. DFT didn't test that.", "reaction_energy_eV": {"rev-vdW-DF2": 3.86, "r²SCAN+rVV10": 4.11, "optB88-vdW": 3.81, "RPBE": 3.61}}, {"step": "O2* → O2(g)", "times": "1/2", "rev-vdW-DF2": [2.42, 2.42, -9.1, -4.7, -1.7], "r²SCAN+rVV10": [2.37, 2.37, -8.6, -4.3, -1.3], "optB88-vdW": [2.47, 2.47, -9.6, -5.1, -2.0], "RPBE": [1.76, 1.76, -2.1, 1.1, 3.3], "log10_prefactor": 16.6}, {"step": "Ru* → Ru(s)", "reaction_energy_eV": {"rev-vdW-DF2": -0.82, "r²SCAN+rVV10": -0.86, "optB88-vdW": -0.75, "RPBE": -0.7}}]}, {"dose": "B2H6", "sum": "2 BH3(g) + 9 C2* → 6 CHCC* + 2 B*", "steps": [{"step": "BH3(g) → BH3*", "times": "2", "rev-vdW-DF2": [-3.01, 0.0, 0.8, 2.4, 3.6], "r²SCAN+rVV10": [-3.31, 0.0, 0.1, 1.9, 3.2], "optB88-vdW": [-2.79, 0.0, 1.4, 2.9, 4.0], "RPBE": [-2.42, 0.0, 1.3, 2.9, 4.0]}, {"step": "C2* → 2 C*", "times": "3", "rev-vdW-DF2": [-1.58, 0.57, 7.1, 8.2, 8.9], "r²SCAN+rVV10": [-1.73, 0.56, 7.3, 8.3, 9.0], "optB88-vdW": [-1.46, 0.65, 6.3, 7.5, 8.3], "RPBE": [-1.48, 0.63, 6.5, 7.7, 8.5], "bonds_at_the_saddle": "C–C 1.90 Å", "log10_prefactor": 13.2}, {"step": "BH3* → BH2* + H*", "times": "2", "rev-vdW-DF2": [-0.38, 0.16, 12.8, 12.9, 13.1], "r²SCAN+rVV10": [-0.48, 0.12, 13.0, 13.1, 13.1], "optB88-vdW": [-0.26, 0.24, 11.9, 12.2, 12.5], "RPBE": [-0.3, 0.21, 12.2, 12.5, 12.7], "bonds_at_the_saddle": "B–H 1.65 Å", "log10_prefactor": 14.3}, {"step": "BH2* → BH* + H*", "times": "2", "rev-vdW-DF2": [-0.4, 0.07, 12.3, 12.5, 12.6], "r²SCAN+rVV10": [-0.45, 0.08, 12.2, 12.4, 12.5], "optB88-vdW": [-0.41, 0.05, 12.5, 12.6, 12.7], "RPBE": [-0.42, 0.04, 12.7, 12.8, 12.8], "bonds_at_the_saddle": "B–H 1.75 Å", "log10_prefactor": 13.1}, {"step": "BH* → B* + H*", "times": "2", "rev-vdW-DF2": [-0.46, 0.09, 12.3, 12.3, 12.4], "r²SCAN+rVV10": [-0.6, 0.0, 13.0, 13.1, 13.1], "optB88-vdW": [-0.36, 0.19, 11.2, 11.4, 11.6], "RPBE": [-0.37, 0.18, 11.4, 11.6, 11.8], "bonds_at_the_saddle": "B–H 1.70 Å", "log10_prefactor": 13.2}, {"step": "C2* + H* → CHC*", "times": "6", "rev-vdW-DF2": [-0.4, 1.03, 2.8, 4.6, 6.0], "r²SCAN+rVV10": [-0.31, 1.13, 1.7, 3.8, 5.3], "optB88-vdW": [-0.47, 1.04, 2.6, 4.5, 5.9], "RPBE": [-0.49, 1.01, 3.0, 4.9, 6.2], "bonds_at_the_saddle": "C–H 1.46 Å", "log10_prefactor": 13.7}, {"step": "CHC* + C* → CHCC*", "times": "6", "rev-vdW-DF2": [0.85, 1.76, -5.8, -2.5, -0.2], "r²SCAN+rVV10": [0.99, 1.86, -6.8, -3.3, -0.9], "optB88-vdW": [0.73, 1.76, -5.8, -2.5, -0.2], "RPBE": [0.79, 1.75, -5.6, -2.3, -0.1], "bonds_at_the_saddle": "C–C 1.82 Å", "log10_prefactor": 13.0}]}]}, "competing_reactions": {"fastest_steps_of_each_reactant_and_ligand": {"Ru(acac)2(CO)2*": [{"step": "Ru(acac)2(CO)2* → Ru(CH3C(O)CHC(CH2)O)(acac)(CO)2* + H*", "rev-vdW-DF2": [-0.89, 0.1, 12.3, 12.3, 12.4], "r²SCAN+rVV10": [-0.92, 0.11, 12.1, 12.2, 12.3], "optB88-vdW": [-0.88, 0.13, 11.9, 12.0, 12.1], "RPBE": [-1.42, 0.16, 11.6, 11.8, 11.9], "bonds_at_the_saddle": "C–H 1.45 Å", "log10_prefactor": 13.2}, {"step": "Ru(acac)2(CO)2* → Ru(acac)2(CO)* + CO*", "rev-vdW-DF2": [-0.97, 0.15, 11.3, 11.7, 12.0], "r²SCAN+rVV10": [-0.94, 0.17, 11.0, 11.5, 11.8], "optB88-vdW": [-0.93, 0.08, 12.1, 12.3, 12.5], "RPBE": [-1.01, 0.06, 12.2, 12.4, 12.6], "bonds_at_the_saddle": "Ru–C 2.79 Å", "log10_prefactor": 13.0}, {"step": "Ru(acac)2(CO)2* → Ru(acac)(CO)2* + acac*", "values": "as above"}, {"step": "Ru(acac)2(CO)2* → Ru(acac)2(CO)2(g)", "rev-vdW-DF2": [4.57, 4.57, -27.9, -19.1, -13.0], "r²SCAN+rVV10": [5.49, 5.49, -37.8, -27.3, -19.9], "optB88-vdW": [4.29, 4.29, -25.0, -16.7, -11.0], "RPBE": [0.22, 0.22, 13.0, 13.1, 13.1], "log10_prefactor": 21.0}], "BH3*": [{"step": "BH3* → BH2* + H*", "values": "as above"}, {"step": "BH3* → BH3(g)", "rev-vdW-DF2": [3.01, 3.01, -15.3, -9.7, -5.8], "r²SCAN+rVV10": [3.31, 3.31, -18.4, -12.3, -8.0], "optB88-vdW": [2.79, 2.79, -12.9, -7.8, -4.1], "RPBE": [2.42, 2.42, -9.0, -4.5, -1.4], "log10_prefactor": 16.8}], "acac*": [{"step": "acac* → CH3C(O)CHC(CH2)O* + H*", "rev-vdW-DF2": [-0.56, 0.14, 12.3, 12.4, 12.5], "r²SCAN+rVV10": [-0.64, 0.14, 12.3, 12.4, 12.5], "optB88-vdW": [-0.55, 0.17, 11.9, 12.1, 12.3], "RPBE": [-0.52, 0.17, 12.0, 12.2, 12.3], "bonds_at_the_saddle": "C–H 1.50 Å", "log10_prefactor": 13.7}], "CO*": [{"step": "CO* → C* + O*", "values": "as above"}, {"step": "CO* → CO(g)", "rev-vdW-DF2": [2.19, 2.19, -6.9, -2.9, -0.2], "r²SCAN+rVV10": [2.37, 2.37, -8.8, -4.5, -1.5], "optB88-vdW": [2.07, 2.07, -5.6, -1.8, 0.7], "RPBE": [1.63, 1.63, -0.9, 2.0, 4.0], "log10_prefactor": 16.3}]}, "the_precursor_alone": {"about": "One dose and purge of the precursor on the clean face at 400 °C, in rev-vdW-DF2's simulation.", "gases_given_off_less_taken_up_per_nm2": {"H2(g)": 16, "CO(g)": 15, "Ru(acac)2(CO)2(g)": -2.6, "CO2(g)": 0.17}, "left_on_each_nm2": {"CHCC*": 4.9, "C2*": 0.35, "C*": 0.14}, "one_of_its_routes": "Ru(acac)2(CO)2(g) → Ru(s) + 2 CHCC* + 6 CO(g) + 6 H2(g)", "steps": [{"step": "Ru(acac)2(CO)2(g) → Ru(acac)2(CO)2*", "values": "as above"}, {"step": "Ru(acac)2(CO)2* → Ru(CH3C(O)CHC(CH2)O)(acac)(CO)2* + H*", "values": "as above"}, {"step": "Ru(CH3C(O)CHC(CH2)O)(acac)(CO)2* → Ru(acac)(CO)2* + CH3C(O)CHC(CH2)O*", "rev-vdW-DF2": [-0.96, 0.51, 6.6, 7.5, 8.1], "r²SCAN+rVV10": [-0.94, 0.49, 6.8, 7.6, 8.2], "optB88-vdW": [-0.89, 0.54, 6.2, 7.1, 7.8], "RPBE": [-0.71, 1.13, 0.0, 2.0, 3.4], "bonds_at_the_saddle": "Ru–O 2.64 Å", "log10_prefactor": 11.9}, {"step": "Ru(acac)(CO)2* → Ru(acac)(CO)* + CO*", "values": "as above"}, {"step": "Ru(acac)(CO)* → Ru(acac)* + CO*", "rev-vdW-DF2": [0.08, 0.5, 7.9, 8.8, 9.5], "r²SCAN+rVV10": [0.18, 0.57, 7.1, 8.2, 8.9], "optB88-vdW": [0.0, 0.46, 8.3, 9.1, 9.7], "RPBE": [-0.01, 0.43, 8.6, 9.4, 10.0], "bonds_at_the_saddle": "Ru–O 2.93 Å", "log10_prefactor": 13.2}, {"step": "Ru(acac)* → Ru(CH3C(O)CHC(CH2)O)* + H*", "rev-vdW-DF2": [-0.56, 0.2, 11.9, 12.1, 12.2], "r²SCAN+rVV10": [-0.67, 0.14, 12.6, 12.7, 12.7], "optB88-vdW": [-0.4, 0.34, 10.5, 10.9, 11.2], "RPBE": [-0.41, 0.31, 10.8, 11.1, 11.4], "bonds_at_the_saddle": "C–H 1.49 Å", "log10_prefactor": 13.9}, {"step": "Ru(CH3C(O)CHC(CH2)O)* → Ru* + CH3C(O)CHC(CH2)O*", "rev-vdW-DF2": [-0.29, 0.74, 5.7, 7.0, 7.9], "r²SCAN+rVV10": [-0.27, 0.74, 5.7, 7.0, 7.9], "optB88-vdW": [-0.32, 0.74, 5.8, 7.1, 8.0], "RPBE": [-0.18, 0.8, 5.1, 6.5, 7.5], "bonds_at_the_saddle": "Ru–O 2.81 Å", "log10_prefactor": 13.5}, {"step": "CH3C(O)CHC(CH2)O* → CH2C(O)CHC(CH2)O* + H*", "times": "2", "rev-vdW-DF2": [-0.51, 0.26, 11.1, 11.4, 11.6], "r²SCAN+rVV10": [-0.65, 0.2, 11.8, 12.0, 12.1], "optB88-vdW": [-0.42, 0.36, 10.1, 10.6, 10.9], "RPBE": [-0.29, 0.44, 9.2, 9.8, 10.3], "bonds_at_the_saddle": "C–H 1.43 Å", "log10_prefactor": 13.7}, {"step": "CH2C(O)CHC(CH2)O* → CH2C(O)CHC(CH)O* + H*", "times": "2", "rev-vdW-DF2": [0.13, 0.85, 5.8, 7.1, 8.1], "r²SCAN+rVV10": [0.07, 0.87, 5.7, 7.0, 8.0], "optB88-vdW": [0.28, 0.98, 4.5, 6.0, 7.1], "RPBE": [0.34, 1.03, 3.9, 5.5, 6.7], "bonds_at_the_saddle": "C–H 1.60 Å", "log10_prefactor": 14.6}, {"step": "CH2C(O)CHC(CH)O* → CH2C(O)CHC(C)O* + H*", "times": "2", "rev-vdW-DF2": [-0.41, 0.46, 9.4, 10.2, 10.7], "r²SCAN+rVV10": [-0.53, 0.46, 9.4, 10.1, 10.6], "optB88-vdW": [-0.31, 0.49, 9.1, 9.9, 10.4], "RPBE": [-0.37, 0.21, 12.1, 12.3, 12.5], "bonds_at_the_saddle": "C–H 1.53 Å", "log10_prefactor": 14.2}, {"step": "CH2C(O)CHC(C)O* → CH2C(CH)O* + CCO*", "times": "2", "rev-vdW-DF2": [0.07, 1.1, 3.1, 5.1, 6.5], "r²SCAN+rVV10": [0.18, 1.29, 1.1, 3.4, 5.1], "optB88-vdW": [-0.02, 1.06, 3.5, 5.4, 6.8], "RPBE": [-0.39, 0.83, 6.0, 7.5, 8.6], "bonds_at_the_saddle": "C–C 2.11 Å", "log10_prefactor": 14.8}, {"step": "CH2C(CH)O* → CH2C(C)O* + H*", "times": "2", "rev-vdW-DF2": [-0.49, 0.4, 10.2, 10.8, 11.2], "r²SCAN+rVV10": [-0.64, 0.34, 10.8, 11.3, 11.6], "optB88-vdW": [-0.34, 0.51, 9.0, 9.8, 10.3], "RPBE": [-0.38, 0.38, 10.4, 11.0, 11.4], "bonds_at_the_saddle": "C–H 1.48 Å", "log10_prefactor": 14.3}, {"step": "CH2C(C)O* → CCO* + CH2*", "times": "2", "rev-vdW-DF2": [-0.26, 0.67, 7.8, 9.0, 9.8], "r²SCAN+rVV10": [-0.2, 0.8, 6.5, 7.8, 8.8], "optB88-vdW": [-0.26, 0.69, 7.6, 8.8, 9.6], "RPBE": [-0.56, 0.44, 10.3, 11.0, 11.5], "bonds_at_the_saddle": "C–C 1.96 Å", "log10_prefactor": 14.9}, {"step": "CCO* → CO* + C*", "times": "4", "rev-vdW-DF2": [-0.98, 0.49, 8.1, 8.9, 9.5], "r²SCAN+rVV10": [-1.14, 0.44, 8.6, 9.3, 9.8], "optB88-vdW": [-0.84, 0.61, 6.8, 7.8, 8.6], "RPBE": [-0.78, 0.59, 7.0, 8.0, 8.7], "bonds_at_the_saddle": "C–C 1.67 Å", "log10_prefactor": 13.2}, {"step": "CO* → CO(g)", "times": "6", "values": "as above"}, {"step": "CH2* → CH* + H*", "times": "2", "rev-vdW-DF2": [-0.92, 0.11, 12.5, 12.6, 12.7], "r²SCAN+rVV10": [-1.02, 0.1, 12.6, 12.7, 12.8], "optB88-vdW": [-0.86, 0.16, 12.0, 12.2, 12.3], "RPBE": [-0.84, 0.17, 11.9, 12.1, 12.2], "bonds_at_the_saddle": "C–H 1.45 Å", "log10_prefactor": 13.6}, {"step": "CH* + C* → CHC*", "times": "2", "rev-vdW-DF2": [1.05, 1.58, -3.8, -0.8, 1.3], "r²SCAN+rVV10": [1.2, 1.72, -5.2, -2.0, 0.2], "optB88-vdW": [0.97, 1.55, -3.5, -0.6, 1.4], "RPBE": [0.96, 1.52, -3.1, -0.3, 1.7], "bonds_at_the_saddle": "C–C 1.92 Å", "log10_prefactor": 13.1}, {"step": "CHC* + C* → CHCC*", "times": "2", "values": "as above"}, {"step": "2 H* → H2*, with no saddle by assumption", "times": "6", "note": "Many starts of H2* fell apart as they relaxed on the learned potential PET-MAD, so the simulation lets it split and rejoin with no saddle, beside any path that has one. DFT didn't test that.", "reaction_energy_eV": {"rev-vdW-DF2": 0.81, "r²SCAN+rVV10": 0.92, "optB88-vdW": 0.74, "RPBE": 0.74}}, {"step": "H2* → H2(g)", "times": "6", "rev-vdW-DF2": [0.53, 0.53, 9.0, 9.9, 10.5], "r²SCAN+rVV10": [0.68, 0.68, 7.4, 8.6, 9.4], "optB88-vdW": [0.47, 0.47, 9.6, 10.4, 10.9], "RPBE": [0.32, 0.32, 11.3, 11.8, 12.1], "log10_prefactor": 14.6}, {"step": "Ru* → Ru(s)", "values": "as above"}]}, "by_thermodynamics": {"about": "Each reactant's most favourable overall reaction by itself or with the film, whatever its rate, among the calculated solids and this network's gases, by rev-vdW-DF2's free energy at 300 °C.", "Ru(acac)2(CO)2": {"reaction": "Ru(acac)2(CO)2(g) → Ru(s) + 11/2 C(s) + 3 CO2(g) + 7/2 CH4(g)", "electronic energy, and free energy at 200, 300 and 400 °C with each gas at 1 bar, in eV": {"rev-vdW-DF2": [-3.04, -6.67, -7.35, -8.02], "r²SCAN+rVV10": [-2.85, -6.47, -7.16, -7.82], "optB88-vdW": [-2.87, -6.49, -7.18, -7.85], "RPBE": [-3.36, -6.99, -7.67, -8.34]}, "agreement": "The functionals agree on the sign at 300 °C, where they differ by up to 0.51 eV, or 7% of its mean size."}, "B2H6": {"reaction": "2 Ru(s) + B2H6(g) → 2 RuB(s) + 3 H2(g)", "electronic energy, and free energy at 200, 300 and 400 °C with each gas at 1 bar, in eV": {"rev-vdW-DF2": [-1.41, -2.73, -2.93, -3.14], "r²SCAN+rVV10": [-1.36, -2.68, -2.88, -3.09], "optB88-vdW": [-1.14, -2.46, -2.66, -2.87], "RPBE": [-1.03, -2.35, -2.55, -2.76]}, "agreement": "The functionals agree on the sign at 300 °C, where they differ by up to 0.38 eV, or 14% of its mean size."}}, "decomposition_in_the_gas": {"method": "Single points in Gaussian bases in our DFT code, on PBE0-D3(BJ) structures, for the single steps that a search with the learned potential OrbMol-v2 found likeliest. Saddles have transition-state theory's rates, and bonds that break without one a ceiling, from rejoining at every collision. The rates are for 10 Pa of the vapour in 100 Pa of N2, and are forward ones alone, so less is lost where the products rejoin. Surfaces, chains and routes of several steps aren't counted, and can be far faster. Against 5 measured rates of silanes' and aluminium alkyls' eliminations at high pressure, the rates were off by a mean factor of 18.1 in ωB97M-V, 19.8 in PBE0-D3(BJ) and 86.0 in r²SCAN-D4. As free-energy barriers, in ωB97M-V, 8 differences between them of over 0.2 eV (0.68 on average) were 29% off, and 100% had the right sign. So ωB97M-V missed our pass mark (tenfold, with differences under 50% off and 85% right in sign). No transition metal's rate was checked, nor the slowing at low pressure. These rates aren't in the simulation.", "Ru(acac)2(CO)2": {"fastest_at_400_°C": "Ru(acac)2(CO)2 → Ru(acac)2(CO) + CO", "log10 of a ceiling on the calculated channels' forward rate per second at 200, 300 and 400 °C": {"ωB97M-V": [0.8, 3.8, 5.8], "PBE0-D3(BJ)": [-1.2, 2.2, 4.5], "r²SCAN-D4": [-3.8, 0.0, 2.6], "ωB97M(2)": [-1.1, 2.2, 4.6], "CCSD(T)": [-0.4, 2.8, 5.1]}}, "B2H6": {"fastest_at_400_°C": "BH3 → BH + H2", "doubts": ["These are the rates of the route through single BH3 alone, and neither the vapour's rate nor a ceiling on it: at 300 °C it's mostly oligomers, which may decompose far faster by themselves.", "The splitting of B2H6 isn't counted as decomposition. In ωB97M-V, under 0.1% of the formula units in 10 Pa are single BH3 at 100 °C, and 12.3% at 400 °C. The total lacks their reactions with each other, and the oligomers' own channels."], "log10 of the calculated channels' forward rate per second at 200, 300 and 400 °C": {"ωB97M-V": [-31.9, -23.5, -17.6], "PBE0-D3(BJ)": [-34.6, -25.7, -19.4], "r²SCAN-D4": [-33.9, -25.1, -19.0], "ωB97M(2)": [-32.9, -24.3, -18.2], "CCSD(T)": [-30.6, -22.4, -16.6]}}}}, "simulated_growth": {"about": "Simulated every 25 °C. Growth is the metal's atoms a nm² in the last cycle, and counts from 0.15. It's unlimited, as in chemical vapour deposition, if it's over 30 or if a dose of the precursor by itself still deposits over a quarter as much after 200 to 1,900 s of it, on the shared steps, which lack any traps or routes that this cycle's add. That deposit may then still be changing, by tenfold or more. What one reactant deposits otherwise is named at about that share, and etching is a net loss of the metal. Such rates assume an endless supply of gas. Self-limited growth needn't be saturated, since the cycle may clear the residues that stop a reactant by itself. A window is where growth is self-limited, the metal's share of the deposit is within 9 at.% of the film's, the precursor doesn't go on depositing with its residues, and no foreign solid is named. One is named only if it's favoured at the end of every dose (in unlimited growth, of the precursor's), among the elements and the incomplete set of compounds, nearly all binary, that were calculated. The face also has to hold over one atom a nm² of each of its foreign elements, even if only in whole ligands, so a solid may be favoured within a window too. Of several, the one that gains most for each of its atoms is named, though another may be more stable. All four functionals put every checked deposition from a halide, a carbonyl or RuO4 too far uphill, by about half of its enthalpy's mean size, so a lack of growth, or etching, may be false even where they agree.", "doubt": "As the precursor lands, a ligand already lets go of much of its hold on the metal, so its binding includes that, and its first barriers aren't those of the whole molecule. Whether a search finds such a form is partly chance, and can make similar precursors' binding differ by over 2 eV. The precursor's carbon has no sink in the model's main runs, so any that stays shuts the face, and limits the growth by assumption. A lack of deposition by the precursor alone, or a window's upper end, is therefore no sign that it's stable. In the other limit, if its carbon can also become graphite with no barrier, which may be too easy, the precursor alone first goes on depositing at 150 °C in rev-vdW-DF2. Only bare C atoms and chains become graphite, so any other fragments can jam the face, and delay that by over 100 K.", "rev-vdW-DF2": {"outcomes": {"50 to 75 °C": "no growth of Ru, with solid B2O3 favoured", "100 to 175 °C": "no growth of Ru, with solid B6O favoured", "200 to 650 °C": "no growth of Ru, with solid B favoured"}, "°C": [100, 150, 200, 250, 300, 350, 400], "Ru in a cycle": [0, 0, 0, 0, 0, 0, 0], "Ru from the precursor alone, with no sink for its carbon": [0, 0, 0.011, 0, 0, 0, 0], "Ru from the precursor alone, if its residues can form solids, and its carbon graphite, with no barrier": [0.0051, 1.1, 3.8, 66, 1000, 5700, 28000], "C left in broken ligands by its first dose": [14, 19, 19, 17, 16, 16, 16], "at_400_°C_where_the_cycles_give_no_growth": {"left_on_each_nm2": {"B*": 25, "CHCC*": 4.3, "C2*": 1.3, "C*": 0.084}}}, "r²SCAN+rVV10": {"outcomes": {"50 to 125 °C": "no growth of Ru, with solid B2O3 favoured", "150 to 200 °C": "no growth of Ru, with solid B6O favoured", "225 to 650 °C": "no growth of Ru, with solid B favoured"}, "°C": [100, 150, 200, 250, 300, 350, 400], "Ru in a cycle": [0, 0, 0, 0, 0, 0, 0], "Ru from the precursor alone, with no sink for its carbon": [0, 0, 0, 0, 0, 0, 0], "Ru from the precursor alone, if its residues can form solids, and its carbon graphite, with no barrier": [0, 0.086, 2.6, 11, 190, 2000, 11000], "C left in broken ligands by its first dose": [13, 19, 19, 18, 15, 16, 16], "at_400_°C_where_the_cycles_give_no_growth": {"left_on_each_nm2": {"B*": 25, "CHCC*": 4.7, "C2*": 0.75, "C*": 0.058}, "most_limiting_step": "The face is still slowly filling with C, of which the doses remove less than they bring."}}, "optB88-vdW": {"outcomes": {"50 to 75 °C": "no growth of Ru, with solid B2O3 favoured", "100 to 175 °C": "no growth of Ru, with solid B6O favoured", "200 to 650 °C": "no growth of Ru, with solid B favoured"}, "°C": [100, 150, 200, 250, 300, 350, 400], "Ru in a cycle": [0, 0, 0, 0, 0, 0, 0], "Ru from the precursor alone, with no sink for its carbon": [0, 0, 0.011, 0, 0, 0, 0], "Ru from the precursor alone, if its residues can form solids, and its carbon graphite, with no barrier": [0.0068, 1.5, 2.7, 20, 570, 2400, 12000], "C left in broken ligands by its first dose": [13, 18, 19, 16, 16, 16, 16], "at_400_°C_where_the_cycles_give_no_growth": {"left_on_each_nm2": {"B*": 25, "CHCC*": 4.6, "C2*": 0.92, "C*": 0.093}, "most_limiting_step": "The face is still slowly filling with C, of which the doses remove less than they bring."}}, "RPBE": {"outcomes": {"50 °C": "no growth of Ru, with solid B2O3 favoured", "75 to 100 °C": "no growth of Ru, with solid B6O favoured", "125 to 650 °C": "no growth of Ru, with solid B favoured"}, "°C": [100, 150, 200, 250, 300, 350, 400], "Ru in a cycle": [0, 0, 0, 0, 0, 0, 0], "Ru from the precursor alone, with no sink for its carbon": [0, 0, 0, 0, 0, 0, 0], "Ru from the precursor alone, if its residues can form solids, and its carbon graphite, with no barrier": [0, 0, 0, 0, 0, 0, 0], "C left in broken ligands by its first dose": [0.86, 0.71, 0.56, 0.35, 0.21, 0.14, 0.094], "at_400_°C_where_the_cycles_give_no_growth": {"left_on_each_nm2": {"B*": 25, "C*": 1.3}, "most_limiting_step": "The face is still slowly filling with C, of which the doses remove less than they bring."}}, "rev-vdW-DF2, if every adsorbate crowds every other": {"50 to 200 °C": "no growth of Ru, with solid C favoured", "225 to 275 °C": "no growth of Ru, with solid Ru2B3 favoured", "300 to 525 °C": "no growth of Ru, with solid RuB2 favoured", "550 to 650 °C": "no growth of Ru, with solid B favoured"}}, "one_simulated_cycle": {"about": "Cycle 100 of rev-vdW-DF2's simulation at 400 °C, on each nm². Only the largest amounts are given.", "doses": [{"dose": "Ru(acac)2(CO)2", "gases_given_off_less_taken_up": {}, "left_after_its_purge": {"B*": 25, "CHCC*": 4.3, "C2*": 1.3, "C*": 0.084}}, {"dose": "B2H6", "gases_given_off_less_taken_up": {}, "left_after_its_purge": {"B*": 25, "CHCC*": 4.3, "C2*": 1.3, "C*": 0.084}}]}, "simulated_window_up_to_400_°C": {"rev-vdW-DF2": "none", "r²SCAN+rVV10": "none", "optB88-vdW": "none", "RPBE": "none", "agreement": "No functional has one.", "rev-vdW-DF2, if every adsorbate crowds every other": "none"}}